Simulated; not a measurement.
{"formula": "Sc2ZnAl9", "space_group": "P4/mmm", "property": "relaxed structure and formation energy", "method": {"name": "r²SCAN", "program": "dft", "known_error": "On alloys and other crystals with few anions or none in our tests, it missed measured formation enthalpies by 0.05 eV per atom and volumes by 1.5% on average. Its competing phases and elements may have used any of our builds. Put on one zero, their energies agreed within 0.13 meV per atom in nine of ten, but about one magnetic run in fifty ended in another state."}, "notes": ["A learned potential took the relaxation's first steps, and DFT finished it. No distortion of lower symmetry was looked for, except any that an order of spins or orbitals brings, so the crystal may be unstable against one.", "The hull is built from a list of measured and predicted phases of these elements, in the same method. Most of those were relaxed by a learned potential and then loosely by DFT, which in a few left the potential's cell as it was.", "In our tests the cohesive energies of 22 transition metals missed by 0.4 eV per atom on average, and a compound carries its elements' errors in proportion.", "The states at the Fermi level are averaged over about 0.1 eV.", "A label such as Al1 counts that element's sites, in the structure's order.", "The formation energy is relative to hcp Sc (ferromagnetic in r²SCAN, unlike the real metal; the moments lower that metal by about 40 meV per Sc atom), hcp Zn and fcc Al.", "Our list of phases has no other structure of this formula, so none was compared."], "values": {"formation_energy_eV_per_atom": -0.268, "energy_above_hull_meV_per_atom": 54, "cohesive_energy_eV_per_atom": 3.76, "band_gap_eV": 0.0, "states_at_fermi_level_per_eV_per_atom": 0.42, "unenhanced_sommerfeld_coefficient_mJ_per_K2_per_mol_of_atoms": 0.99, "density_g_per_cm3": 3.29, "volume_Å3_per_atom": 16.75, "magnetic_order": "none", "dimensions_of_bonding": 3, "is_polar": false, "nearest_neighbours_Å": {"Al–Al": 2.83, "Zn–Al": 2.83, "Sc–Al": 2.86}, "neighbours": {"Sc": "12 Al (4 at 2.86, 4 at 2.87 and 4 at 2.93 Å) [cuboctahedron]", "Zn": "12 Al (8 at 2.83 and 4 at 2.86 Å) [cuboctahedron]", "Al1": "8 Al at 2.83 Å and 4 Zn at 2.86 Å [cuboctahedron]", "Al2": "8 Al (4 at 2.86 and 4 at 2.90 Å) and 4 Sc at 2.87 Å [cuboctahedron]", "Al3": "4 Sc at 2.86 Å and 8 Al (4 at 2.90 and 4 at 2.91 Å) [cuboctahedron]", "Al4": "2 Zn at 2.83 Å, 8 Al (2 at 2.83, 4 at 2.86 and 2 at 2.91 Å) and 2 Sc at 2.93 Å [cuboctahedron]"}, "lowest_mixture_of_other_formulas": [{"formula": "ScAl3", "space_group": "Pm-3m", "share_of_atoms": 0.639, "formation_energy_eV_per_atom": -0.481, "structure_is_from": "the Materials Project"}, {"formula": "Al", "share_of_atoms": 0.271}, {"formula": "ScZn12", "space_group": "I4/mmm", "share_of_atoms": 0.09, "formation_energy_eV_per_atom": -0.163, "structure_is_from": "the Materials Project"}], "energy_above_that_mixture_meV_per_atom": 54}, "structure": {"cell": {"a": 4.044, "c": 12.294}, "sites": [["Sc", "2g", 0, 0, 0.3339], ["Zn", "1a", 0, 0, 0], ["Al", "1c", 0.5, 0.5, 0], ["Al", "2e", 0, 0.5, 0.5], ["Al", "2h", 0.5, 0.5, 0.3314], ["Al", "4i", 0, 0.5, 0.1615]], "relaxed_in": "r²SCAN", "before_relaxation": {"source": "a calculated one from the Alexandria database", "space_group": "P4/mmm", "cell": {"a": 4.087, "c": 12.284}, "sites": [["Sc", "2g", 0, 0, 0.333], ["Zn", "1a", 0, 0, 0], ["Al", "1c", 0.5, 0.5, 0], ["Al", "2e", 0, 0.5, 0.5], ["Al", "2h", 0.5, 0.5, 0.3306], ["Al", "4i", 0, 0.5, 0.1603]]}}, "notes_on_the_results": {"notes": ["No lower state came from starting with parallel or opposed spins."]}, "run_times": {"relaxation_and_ground_state": ["The learned potential PET-MAD, first guess at the structure, which DFT may not use (12 atoms): 11 s on 4 vCPUs (Intel Xeon).", "r²SCAN single point, 6 runs (12 atoms): from 8 s (144 k-points, light settings) to 17 s (144 k-points, spin-polarised, light settings) on 4 vCPUs (AMD EPYC), summing to 73 s.", "r²SCAN single point, 4 runs (24 atoms, 72 k-points, spin-polarised, light settings): 6 to 8 s each on 16 vCPUs (AMD EPYC), summing to 30 s.", "r²SCAN relaxation (12 atoms, 243 k-points, 5 steps): 7 s on 16 vCPUs (AMD EPYC).", "r²SCAN single point with band energies (12 atoms, 256 k-points, bands at 130 k-points): 7 s on 16 vCPUs (AMD EPYC).", "Together these used 17 vCPU-minutes."]}}